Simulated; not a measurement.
{"formula": "FeCo4Al5", "space_group": "P4/mmm", "property": "Raman spectrum", "method": {"name": "harmonic modes at Γ, from force constants by displacements in r²SCAN", "program": "The DFT code, with our own scripts for the modes and their symmetries", "known_error": "In our tests on 8 metals, half of 23 measured Raman lines were met within 2.1%, but three were 13 to 15% off."}, "notes": ["The lines' areas aren't calculated.", "Scattering by magnons is left out.", "The k-points can move a metal's low modes far: in our tests a denser mesh raised one by half in one metal, and made a large imaginary one real in another.", "The remaining notes are on the crystal's structure and ground state.", "r²SCAN puts the magnetic metals Cr, Fe and Co too low in energy beside many of their compounds, so one that has been made can seem unstable, most of all where that element is among its competing phases.", "r²SCAN can give a metal moments that are too large, or that the real one lacks, and can choose the wrong order."], "caution": "Some of these results are doubtful; see the notes after them.", "values": {"lines_allowed_by_symmetry": 8, "strongest_line_cm-1": null, "strongest_line_percent_of_area": null, "strongest_line_efficiency_1e-9_per_cm_per_sr": null, "total_efficiency_1e-9_per_cm_per_sr": null, "lines": [{"frequency_cm-1": 100, "symmetry": "Eg", "kinetic_energy_and_motion": "Co 69%, Al 31%"}, {"frequency_cm-1": 130, "symmetry": "A1g", "kinetic_energy_and_motion": "Co 74%, Al 26%"}, {"frequency_cm-1": 192, "symmetry": "Eg", "kinetic_energy_and_motion": "Co 85%"}, {"frequency_cm-1": 241, "symmetry": "A1g", "kinetic_energy_and_motion": "Co 93%"}, {"frequency_cm-1": 283, "symmetry": "Eg", "kinetic_energy_and_motion": "Al 81%, Co 19%"}, {"frequency_cm-1": 332, "symmetry": "Eg", "kinetic_energy_and_motion": "Al 73%, Co 27%"}, {"frequency_cm-1": 366, "symmetry": "A1g", "kinetic_energy_and_motion": "Al 79%, Co 21%"}, {"frequency_cm-1": 398, "symmetry": "A1g", "kinetic_energy_and_motion": "Al 89%"}], "optical_modes_by_where_symmetry_allows_them": {"Raman": "4A1g + 4Eg", "infrared": "5A2u + 5Eu"}}, "structure": {"cell": {"a": 2.799, "c": 14.821}, "sites": [["Fe", "1a", 0, 0, 0], ["Co", "2g", 0, 0, 0.2074], ["Co", "2g", 0, 0, 0.4026], ["Al", "1d", 0.5, 0.5, 0.5], ["Al", "2h", 0.5, 0.5, 0.1091], ["Al", "2h", 0.5, 0.5, 0.3045]], "relaxed_in": "r²SCAN", "starting_structure": "a calculated one from the Open Quantum Materials Database"}, "ground_state": {"method": "r²SCAN", "program": "dft", "energy_above_hull_meV_per_atom": 7, "magnetic_order": "antiferromagnetic"}, "notes_on_the_results": {"notes": ["In r²SCAN the crystal has no gap, so any laser would be in resonance.", "A separate calculation of its harmonic spectrum, by frozen waves, found no imaginary mode at its own wavevectors."]}, "run_times": {"this_property": ["r²SCAN finite-difference Γ-point phonons with their ground state (20 atoms, 392 k-points, spin-polarised): 35 min on 16 vCPUs (AMD EPYC)."]}}